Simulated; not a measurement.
{"formula": "Na2Ti2As2O", "space_group": "I4/mmm", "property": "relaxed structure and ground state", "method": {"name": "r²SCAN", "program": "dft", "in_general": "The crystal is relaxed with density functional theory in a plane-wave PAW code, using r²SCAN, a meta-GGA functional, with spin. DFT starts from a learned potential's guess (PET-MAD or PET-OMat) where that lies near the starting structure, and from the starting structure too where the guess goes far. A few collinear magnetic orders are tried wherever a moment survives, and the relaxation keeps the starting symmetry unless such an order lowers it. All this is at 0 K, for perfectly ordered crystals, without zero-point energy, spin–orbit coupling, a Hubbard U or long-range dispersion forces."}, "caution": "Some of these results are doubtful; see the notes after them.", "values": {"volume_Å3_per_atom": 17.96, "density_g_per_cm3": 4.06, "formation_energy_eV_per_atom": -1.438, "cohesive_energy_eV_per_atom": 4.31, "band_gap_eV": 0.18, "least_direct_gap_eV": 0.32, "magnetic_order": "antiferromagnetic", "net_spin_moment_μB_per_formula_unit": 0.0, "largest_atomic_spin_moment_μB": 0.48}, "structure": {"cell": {"a": 4.065, "c": 15.218}, "sites": [["Na", "4e", 0, 0, 0.1811], ["Ti", "4c", 0, 0.5, 0], ["As", "4e", 0, 0, 0.3818], ["O", "2a", 0, 0, 0]], "relaxed_in": "r²SCAN", "starting_structure": "a calculated one from the Materials Project", "before_relaxation": {"space_group": "I4/mmm", "cell": {"a": 4.07, "c": 15.477}, "sites": [["Na", "4e", 0, 0, 0.182], ["Ti", "4c", 0, 0.5, 0], ["As", "4e", 0, 0, 0.3825], ["O", "2a", 0, 0, 0]]}}, "notes_on_the_results": {"notes": ["Relaxed Na₂Ti₂As₂O: space group I4/mmm, 7 atoms in the primitive cell, 17.96 Å³ per atom, 4.06 g/cm³", "Neighbours: Na has 1 O at 2.76 Å and 5 As (4 at 3.03 and 1 at 3.05 Å) [NaOAs₅ octahedron, angles 72 to 108°]. Ti has 2 O at 2.03 Å (180° apart), 4 As at 2.71 Å and 4 Ti at 2.87 Å [TiO₂As₄ octahedron, angles 83 to 97°]. As has 4 Ti at 2.71 Å and 5 Na (4 at 3.03 and 1 at 3.05 Å). O has 4 Ti at 2.03 Å and 2 Na at 2.76 Å. The shortest Na–Ti distance is 3.42 Å and Na–Na 3.56 Å.", "Formation energy: −1.438 eV per atom, from bcc Na (space group Im-3m), ω-Ti (space group P6/mmm, lower in r²SCAN than its usual form), black As (space group Cmce, not its usual form) and O₂ molecules.", "Magnetism: antiferromagnetic, with no net moment. Spins are opposed in half of the Ti–Ti pairs at 2.87 Å and in half at 4.07 Å. The pairs that O bridges at over 140° are Ti–O–Ti at 4.07 Å (180°), all opposed. The moments within atomic spheres, whose radii are about 0.4 of each atom's shortest bond and so grow with it, are Ti ±0.48; As ±0.05 and 0.00 μB.", "This is the lowest state found from nine collinear starts. On the structure relaxed from parallel spins, rougher runs with fewer k-points give the states these energies in meV per Ti, by the share of Ti–Ti pairs that are opposed: this order (half at 2.88 Å, half at 4.07 Å and half at 7.59 Å), −14.0; parallel, 0; none at 2.88 Å, none at 4.07 Å and all at 7.59 Å, +0.6; all at 2.88 Å, none at 4.07 Å and none at 7.59 Å (0.2 μB on Ti), +18.1; half at 2.88 Å, all at 4.07 Å and none at 7.59 Å (0.2 μB on Ti), +35. With each relaxed and with the full k-points, this state lies 20 meV per Ti below parallel spins. The list leaves out further states, from +0.4 up.", "This order shifts atoms by up to 0.03 Å, which is averaged out in the structure above.", "Band gap (r²SCAN): 0.18 eV, indirect. The least direct gap is 0.32 eV. That is in the zone of the magnetic cell, which is 4 times as large as the crystal's primitive cell and folds its bands."]}, "run_times": {"this_calculation": ["The learned potential PET-MAD, first guess at the structure, which DFT may not use (7 atoms): 23 s on 4 vCPUs (AMD EPYC).", "r²SCAN single point, 8 runs: from 4 s (7 atoms, 64 k-points, spin-polarised) to 26 s (7 atoms, 800 k-points, spin-polarised) on 4 vCPUs, summing to 78 s.", "r²SCAN single point, 7 runs (spin-polarised): from 6 s (14 atoms, 144 k-points, light settings) to 31 s (28 atoms, 72 k-points, light settings) on 16 vCPUs, summing to 1.7 min.", "r²SCAN relaxation (7 atoms, 400 k-points, spin-polarised, 5 steps): 20 s on 4 vCPUs (Intel Xeon 6975P-C).", "r²SCAN relaxation, 2 runs (spin-polarised): 18 s (7 atoms, 800 k-points, 4 steps) and 1.7 min (28 atoms, 100 k-points, 5 steps) on 16 vCPUs.", "r²SCAN relaxation (14 atoms, 392 k-points, spin-polarised, 4 steps): 4 s on one H100 GPU.", "r²SCAN single point with band energies, 3 runs (28 atoms, 100 k-points, spin-polarised): from 45 s (bands at 108 k-points) to 85 s (bands at 53 k-points) on 16 vCPUs, summing to 3.0 min.", "Together these used 1.9 vCPU-hours and 4 s of an H100."]}}